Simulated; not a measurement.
{"formula": "Sb2(SO4)3", "space_group": "R-3c", "property": "refractive index and optical absorption", "method": {"name": "r²SCAN by independent particles, moved to HSE06's gap, without excitons, local fields, phonons or spin–orbit coupling", "program": "dft", "known_error": "In our tests on 54 crystals with direct gaps over 1.2 eV, it missed the refractive index measured below the gap by 3% on average, while Abbe numbers were about a quarter too high, and absorption near the edge was often only half the measured."}, "notes": ["If p, d or f levels of Sb form a band edge, spin–orbit coupling mixes them, which can shrink the spread between polarisations.", "The remaining notes are on the crystal's structure and ground state.", "The gap in r²SCAN is typically 20 to 30% too narrow, by our tests.", "With spin–orbit coupling a gap in r²SCAN is usually too narrow, so it needn't be nearer the real one than the gap without."], "caution": "Some of these results are doubtful; see the notes after them.", "values": {"refractive_index_at_long_wavelengths": 1.76, "electronic_permittivity": 3.09, "refractive_index_at_589_nm": 1.79, "refractive_index_at_589_nm_by_polarisation": {"across c": 1.8, "along c": 1.77}, "birefringence_at_long_wavelengths": 0.021, "birefringence_at_589_nm": 0.024, "abbe_number": 34, "onset_of_direct_absorption_at_1_per_μm_eV": 5.14, "onset_above_band_gap_eV": 0.07, "onset_of_direct_absorption_at_10_per_μm_eV": 5.41, "direct_absorption_at_589_nm_per_μm": 0, "efficiency_of_an_ideal_solar_cell_0.5_μm_thick_by_direct_absorption_percent": 0.0}, "structure": {"cell": {"a": 9.269, "c": 20.336}, "sites": [["Sb", "12c", 0, 0, 0.1477], ["S", "18e", 0.3459, 0, 0.25], ["O", "36f", -0.0008, 0.2627, 0.3104], ["O", "36f", -0.0364, 0.1468, 0.9185]], "relaxed_in": "r²SCAN", "starting_structure": "a calculated one from the Materials Project"}, "ground_state": {"method": "r²SCAN", "program": "dft", "energy_above_hull_meV_per_atom": 18, "magnetic_order": "none"}, "notes_on_the_results": {"notes": ["Every transition is moved up by 0.84 eV, which makes the least direct gap 5.14 eV, as in HSE06. The band gap in HSE06 is 5.07 eV, and without phonons nothing is absorbed between the two.", "The transition across r²SCAN's least direct gap, at Γ, is allowed: its Kane energy 2|p|²/m is 1.85 eV, as a mean over polarisations (0.00 across c and 5.5 along c).", "Some polarisation reaches 1 per μm at 5.14 eV, and at 5.27 eV all of them do, a spread of 0.13 eV. By axis, it is first reached at 5.27 eV across c and 5.14 eV along c.", "Up to 12 eV, the mean ε₂, smoothed by 0.1 eV, has peaks of 3.3 at 6.3 eV, 2.8 at 8.9 eV and 3.5 at 11.2 eV.", "Spin–orbit coupling, which is left out, narrows the least direct gap by 0.17 eV, and may move the onsets by as much.", "The onsets share the error of HSE06's gap. In our tests on crystals other than halides to which it gave 4 to 6 eV, HSE06 missed 14 measured band gaps by 0.4 eV on average, nearly always too narrow, and 28 edges of absorption by as much, either way.", "The remaining notes are on the crystal's structure and ground state.", "The crystal's relaxation moved far from the starting structure.", "The crystal lies 18 meV per atom above another structure of this formula, one from OQMD in space group P2_1/c."]}, "run_times": {"this_property": ["HSE06 single point with band energies (34 atoms, 16 k-points, bands at 2 k-points): 68 s on 16 vCPUs (Intel Xeon).", "r²SCAN single point with independent-particle optics (34 atoms, 50 k-points, 226 bands, k·p interpolation between the k-points): 2.1 min on 4 vCPUs (Intel Xeon).", "r²SCAN single point with independent-particle optics (34 atoms, 50 k-points, 1 k-point for the optics, 60 empty bands): 55 s on 4 vCPUs (Intel Xeon).", "Together these used 30 vCPU-minutes."]}}